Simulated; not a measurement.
{"formula": "AgInMoO5", "space_group": "C2/c", "property": "band gap under pressure", "method": {"name": "r²SCAN, from cells of slightly less and more volume with the shape and atoms relaxed, at 0 K", "program": "dft", "known_error": "In our tests of r²SCAN on nine mostly stiff crystals without moments, the gap's dE/d ln V was on average 1.0 eV from the measured one and its dE/dP 7 meV per GPa, though a soft crystal's error per GPa can be many times that."}, "notes": ["The remaining notes are on the crystal's structure and ground state.", "r²SCAN puts Cu's and Ag's filled d levels too high, so such a compound's gap is typically 0.8 to 1.5 eV too narrow, and can close."], "caution": "Some of these results are doubtful; see the notes after them.", "structure": {"cell": {"a": 7.357, "b": 9.338, "c": 7.461, "beta": 111.31}, "sites": [["Ag", "4e", 0, 0.3188, 0.25], ["In", "4a", 0, 0, 0], ["Mo", "4e", 0, 0.665, 0.25], ["O", "4e", 0, 0.0813, 0.25], ["O", "8f", 0.1025, 0.2207, 0.6234], ["O", "8f", 0.1816, 0.4436, 0.9167]], "relaxed_in": "r²SCAN", "starting_structure": "a calculated one from the Alexandria database"}, "values": {"gap_slope_with_pressure_meV_per_GPa": -131, "gap_slope_with_log_volume_eV": 3.67, "least_direct_gap_slope_with_log_volume_eV": 4.25, "hydrostatic_bulk_modulus_GPa": 27.9}, "ground_state": {"method": "r²SCAN", "program": "dft", "energy_above_hull_meV_per_atom": 79, "band_gap_eV": 1.97, "magnetic_order": "none"}, "notes_on_the_results": {"notes": ["With 2% less and more volume (steps of 0.02 in ln V), and the shape and atoms relaxed, the pressure changes by +0.66 and −0.46 GPa, which is a bulk modulus of 27.9 GPa. Each 1% of volume changes a by 0.93%, b by −0.09% and c by 0.34%, and the angles too.", "The r²SCAN gap changes by −75 meV when squeezed and by +72 meV when stretched, so dE/d ln V is 3.67 eV and dE/dP is −131.4 meV per GPa.", "The least direct gap changes by −89 meV when squeezed and by +81 meV when stretched, so its dE/d ln V is 4.25 eV and its dE/dP is −152.4 meV per GPa.", "A small strain leads to a lower energy, so the structure may be unstable, and these results are for it with its symmetry kept.", "The remaining notes are on the crystal's structure and ground state.", "The crystal's relaxation moved far from the starting structure."]}, "run_times": {"this_property": ["r²SCAN relaxation in a fixed cell, 7 runs (16 atoms, 175 k-points): from 11 s (2 steps) to 23 s (4 steps) on 16 vCPUs (Intel Xeon), summing to 2.1 min.", "r²SCAN single point with band energies, 3 runs (16 atoms, 45 k-points): from 8 s to 12 s (both of those: bands at 58 k-points) on 16 vCPUs (Intel Xeon), summing to 31 s.", "Together these used 42 vCPU-minutes."]}}